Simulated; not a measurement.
{"material": "amorphous Si₂Ta₂O₉ on Si", "family": "amorphous insulators on silicon, germanium and other cubic channels", "design": {"channel": "Si", "host": "Ta", "guest": "Si", "share": 0.5, "nitrogen": 0}, "what": "one cell of amorphous Si₂Ta₂O₉", "formula": "Ta16O72Si16", "method": "Quenched from the melt with the learned potential PET-MAD, which also gave the vibrations, and relaxed with its cell in r²SCAN (our DFT code). The gap with vibrations is from one snapshot, so its difference from the gap at rest is noisy. A gap is at Γ. It passes over one filled level for every 20 anions, and up to as many empty ones that are spread over fewer than ten atoms. The optical permittivity is from r²SCAN in VASP.", "check_against_measurements": {"summary": "This method failed its check, against internal photoemission from one group on 12 channels and photoemission from seven groups on silicon. Between channels, a change in the insulator's conduction edge over the channel's valence edge was 0.68 eV off (root mean square), where 0.5 was allowed and predicting no change gives 0.70. A change of insulator was 0.69 eV off for electrons, against 0.64, and 0.87 for holes, against 0.92. Without silica, both were about twice as far off as predicting no change. Against internal photoemission, the conduction edges of insulators other than silica lay 0.5 eV too low on silicon, on average, and 0.5 eV too high on germanium. Barriers for holes were 0.7 eV too high on average, and Al₂O₃'s and HfO₂'s on silicon 0.9 to 2.3 eV too high. Nine of the alloy channels weren't compared, SiGe among them. The channel's gap, which the barrier for electrons subtracts, is unchecked, as are the density, the permittivity and the bonds.", "properties": {}}, "caveats": ["By our own rule, a cell is partly crystallised if its cations' strongest Bragg peak is over half a perfect crystal's. Glassy ones have 0.15 to 0.4 of it, and some lie between.", "The hybrid's gaps of these glasses can miss those of real films by about 2 eV either way. Silica's is 9.9 eV against a measured 8.9 (Afanas'ev and Stesmans, 2000)."], "quench_ps": 13.8, "partly_crystallised": false, "density_g_cm3": 4.342, "optical_permittivity_zz": 2.848, "gap_ev": {"r2scan": 4.243, "hse06": 5.34, "dielectric_dependent_pbe0": 7.083, "dielectric_dependent_pbe0_with_vibrations": 6.873}, "cations": {"Si": {"anions_around": 4.0, "median_bond_angstrom": 1.62}, "Ta": {"anions_around": 5.125, "median_bond_angstrom": 1.929}}, "largest_force_left_ev_angstrom": 0.023, "structure_from_learned_potential": {"lattice_angstrom": [[11.933, 0.0, 0.0], [0.0, 11.933, 0.0], [0.0, 0.0, 11.933]], "sites_fractional": [["O", 0.1215, 0.2625, 0.2963], ["O", 0.5314, 0.4123, 0.7962], ["Ta", 0.7066, 0.8807, 0.972], ["O", 0.9096, 0.6647, 0.9908], ["Si", 0.4741, 0.4624, 0.6807], ["O", 0.0244, 0.398, 0.7567], ["O", 0.1575, 0.4259, 0.5679], ["O", 0.4924, 0.9369, 0.7213], ["O", 0.2255, 0.4672, 0.1961], ["O", 0.78, 0.2296, 0.8691], ["O", 0.8633, 0.8789, 0.0061], ["O", 0.788, 0.4769, 0.8029], ["Ta", 0.8756, 0.3509, 0.7945], ["O", 0.7274, 0.5384, 0.0159], ["O", 0.0002, 0.9798, 0.5823], ["Ta", 0.4152, 0.8777, 0.8443], ["Si", 0.277, 0.3699, 0.5353], ["O", 0.3073, 0.2708, 0.1168], ["Ta", 0.2668, 0.3142, 0.2675], ["O", 0.0276, 0.7702, 0.6382], ["Ta", 0.6725, 0.7535, 0.2349], ["O", 0.64, 0.9818, 0.0786], ["Si", 0.821, 0.0952, 0.868], ["Si", 0.6718, 0.126, 0.5326], ["O", 0.7329, 0.4674, 0.4326], ["Ta", 0.4863, 0.9685, 0.1328], ["O", 0.177, 0.0642, 0.4696], ["O", 0.3522, 0.461, 0.9048], ["O", 0.2472, 0.7246, 0.2089], ["O", 0.5444, 0.8402, 0.2282], ["O", 0.2083, 0.0927, 0.7038], ["O", 0.0997, 0.845, 0.1008], ["O", 0.2687, 0.2372, 0.5457], ["Si", 0.2885, 0.1025, 0.811], ["O", 0.6003, 0.0585, 0.4403], ["O", 0.331, 0.9041, 0.1278], ["Ta", 0.8403, 0.2547, 0.0444], ["Si", 0.3611, 0.2024, 0.0119], ["O", 0.9355, 0.4035, 0.3795], ["O", 0.5301, 0.4593, 0.0338], ["O", 0.9272, 0.1601, 0.4338], ["Si", 0.0362, 0.8574, 0.5349], ["Si", 0.9335, 0.6727, 0.6516], ["O", 0.4113, 0.0657, 0.5617], ["Si", 0.2214, 0.9504, 0.4097], ["O", 0.9494, 0.8198, 0.4357], ["O", 0.8965, 0.6619, 0.7781], ["Si", 0.2146, 0.8578, 0.1783], ["O", 0.727, 0.773, 0.3872], ["O", 0.8678, 0.1041, 0.9986], ["O", 0.0371, 0.6328, 0.1544], ["O", 0.3624, 0.4006, 0.635], ["Ta", 0.6027, 0.3684, 0.4411], ["Ta", 0.2959, 0.5887, 0.8335], ["O", 0.904, 0.2325, 0.191], ["O", 0.165, 0.8543, 0.4894], ["O", 0.5558, 0.4551, 0.572], ["O", 0.7265, 0.0006, 0.8595], ["O", 0.6902, 0.7632, 0.0787], ["Ta", 0.1845, 0.6029, 0.1328], ["O", 0.4198, 0.5806, 0.7268], ["O", 0.7842, 0.0608, 0.5654], ["O", 0.4909, 0.254, 0.4443], ["Ta", 0.6527, 0.4646, 0.1442], ["Si", 0.1803, 0.1433, 0.5793], ["O", 0.1702, 0.9291, 0.2848], ["O", 0.7016, 0.7466, 0.8687], ["O", 0.7039, 0.3128, 0.085], ["O", 0.4584, 0.2742, 0.9523], ["O", 0.8839, 0.6179, 0.3699], ["Ta", 0.9245, 0.1165, 0.6135], ["O", 0.8587, 0.2684, 0.664], ["Si", 0.0861, 0.4801, 0.6679], ["Si", 0.4837, 0.0693, 0.6731], ["O", 0.9267, 0.3518, 0.9602], ["Si", 0.8455, 0.7306, 0.4374], ["O", 0.9922, 0.5567, 0.6103], ["Si", 0.4762, 0.403, 0.9227], ["O", 0.2177, 0.6157, 0.9793], ["O", 0.4149, 0.1331, 0.7709], ["O", 0.5129, 0.8714, 0.9615], ["Ta", 0.9682, 0.2607, 0.3311], ["O", 0.0605, 0.2015, 0.5978], ["O", 0.1742, 0.5563, 0.7438], ["Ta", 0.9508, 0.7752, 0.0965], ["O", 0.8, 0.4674, 0.2214], ["O", 0.4981, 0.0631, 0.2514], ["O", 0.7023, 0.2514, 0.485], ["O", 0.8508, 0.7813, 0.2112], ["O", 0.421, 0.0854, 0.0408], ["O", 0.3019, 0.3992, 0.4037], ["O", 0.6015, 0.1304, 0.6511], ["Si", 0.8345, 0.4945, 0.3498], ["O", 0.3374, 0.7443, 0.835], ["O", 0.2612, 0.1814, 0.9172], ["Ta", 0.4471, 0.0972, 0.4045], ["O", 0.3542, 0.9603, 0.3913], ["O", 0.3336, 0.1875, 0.3213], ["O", 0.5845, 0.394, 0.2819], ["O", 0.6229, 0.6069, 0.2244], ["O", 0.2951, 0.9736, 0.8616], ["O", 0.9156, 0.0828, 0.7727], ["Ta", 0.7921, 0.6206, 0.896], ["O", 0.8288, 0.6983, 0.5692]]}, "structure_after_r2scan": {"lattice_angstrom": [[12.091, 0.051, 0.102], [0.051, 12.182, -0.093], [0.102, -0.093, 11.677]], "sites_fractional": [["O", 0.126, 0.2748, 0.2918], ["O", 0.5342, 0.4139, 0.7977], ["Ta", 0.7126, 0.8777, 0.967], ["O", 0.9062, 0.6568, 0.9952], ["Si", 0.4729, 0.4599, 0.6835], ["O", 0.0147, 0.406, 0.7521], ["O", 0.1623, 0.425, 0.5754], ["O", 0.4906, 0.9318, 0.7148], ["O", 0.2322, 0.474, 0.2075], ["O", 0.7733, 0.2295, 0.8656], ["O", 0.8652, 0.8725, 0.0012], ["O", 0.7865, 0.4787, 0.7977], ["Ta", 0.8709, 0.3523, 0.7906], ["O", 0.721, 0.5396, 0.0115], ["O", 0.9937, 0.9806, 0.571], ["Ta", 0.4134, 0.8726, 0.8403], ["Si", 0.2797, 0.3664, 0.5444], ["O", 0.3199, 0.2764, 0.1201], ["Ta", 0.2726, 0.3198, 0.2718], ["O", 0.0236, 0.7787, 0.6382], ["Ta", 0.6688, 0.7534, 0.2351], ["O", 0.6383, 0.9733, 0.0765], ["Si", 0.8098, 0.0965, 0.8645], ["Si", 0.6707, 0.1253, 0.528], ["O", 0.7328, 0.4597, 0.4333], ["Ta", 0.484, 0.9623, 0.1276], ["O", 0.1775, 0.0658, 0.4761], ["O", 0.3537, 0.4615, 0.9066], ["O", 0.2441, 0.7334, 0.2198], ["O", 0.5418, 0.8385, 0.2275], ["O", 0.2139, 0.092, 0.7113], ["O", 0.0997, 0.8423, 0.1003], ["O", 0.2649, 0.2373, 0.5522], ["Si", 0.2941, 0.0973, 0.8186], ["O", 0.5971, 0.0618, 0.435], ["O", 0.3297, 0.9009, 0.121], ["Ta", 0.8336, 0.2534, 0.0422], ["Si", 0.3702, 0.2024, 0.0144], ["O", 0.9355, 0.4069, 0.373], ["O", 0.5271, 0.4588, 0.0375], ["O", 0.9382, 0.171, 0.4338], ["Si", 0.0323, 0.8587, 0.529], ["Si", 0.9391, 0.6764, 0.6505], ["O", 0.413, 0.0714, 0.5637], ["Si", 0.2201, 0.9556, 0.4093], ["O", 0.9491, 0.8129, 0.4303], ["O", 0.9022, 0.6593, 0.7797], ["Si", 0.2131, 0.8602, 0.1763], ["O", 0.727, 0.772, 0.3889], ["O", 0.8534, 0.1028, 0.9981], ["O", 0.0418, 0.6354, 0.1562], ["O", 0.365, 0.3917, 0.6453], ["Ta", 0.6014, 0.3657, 0.4409], ["Ta", 0.2972, 0.5885, 0.8383], ["O", 0.9044, 0.236, 0.1876], ["O", 0.1603, 0.8584, 0.4828], ["O", 0.5516, 0.4547, 0.5703], ["O", 0.7217, 0.9986, 0.857], ["O", 0.6917, 0.7631, 0.0767], ["Ta", 0.1896, 0.6077, 0.1459], ["O", 0.4184, 0.577, 0.7262], ["O", 0.7859, 0.065, 0.5506], ["O", 0.4921, 0.2538, 0.4413], ["Ta", 0.6504, 0.4667, 0.1441], ["Si", 0.1807, 0.1438, 0.5885], ["O", 0.1714, 0.9411, 0.2804], ["O", 0.7049, 0.7453, 0.8631], ["O", 0.7005, 0.3162, 0.0845], ["O", 0.4618, 0.2749, 0.9494], ["O", 0.8767, 0.6144, 0.3668], ["Ta", 0.923, 0.1175, 0.6069], ["O", 0.8574, 0.2671, 0.6588], ["Si", 0.0872, 0.4856, 0.6715], ["Si", 0.487, 0.0632, 0.6744], ["O", 0.9208, 0.3457, 0.9546], ["Si", 0.8447, 0.7282, 0.4353], ["O", 0.0071, 0.5678, 0.6055], ["Si", 0.4751, 0.4027, 0.9247], ["O", 0.2305, 0.621, 0.9913], ["O", 0.4201, 0.1244, 0.7785], ["O", 0.5092, 0.8681, 0.9586], ["Ta", 0.974, 0.267, 0.3254], ["O", 0.0607, 0.1958, 0.6136], ["O", 0.1725, 0.5539, 0.7557], ["Ta", 0.9528, 0.77, 0.0951], ["O", 0.7967, 0.468, 0.2166], ["O", 0.4936, 0.0574, 0.2488], ["O", 0.698, 0.2497, 0.4848], ["O", 0.8514, 0.7784, 0.2097], ["O", 0.4276, 0.0862, 0.0408], ["O", 0.3101, 0.3982, 0.4125], ["O", 0.6045, 0.1207, 0.6526], ["Si", 0.8315, 0.4921, 0.3478], ["O", 0.3375, 0.7417, 0.8308], ["O", 0.2671, 0.1786, 0.9258], ["Ta", 0.4441, 0.0993, 0.4031], ["O", 0.3515, 0.9639, 0.3929], ["O", 0.3305, 0.1902, 0.3252], ["O", 0.5819, 0.398, 0.2811], ["O", 0.6216, 0.6095, 0.2246], ["O", 0.2978, 0.9702, 0.8661], ["O", 0.9048, 0.0812, 0.7672], ["Ta", 0.7916, 0.62, 0.8942], ["O", 0.8331, 0.6968, 0.5703]]}, "run_times": ["r²SCAN and HSE06 on the channel's crystal in our DFT code (8 atoms): 26 s on 16 vCPUs (Intel Xeon).", "melt, quench and vibrations of the glass with PET-MAD, 6 runs (104 atoms): 1,718 to 2,191 s each on 4 vCPUs (AMD EPYC).", "r²SCAN relaxation of the glass in our DFT code, 6 runs (104 atoms): 182 to 539 s each on 16 vCPUs (AMD EPYC, Intel Xeon).", "levels of the glass in our DFT code, once with HSE06 and twice with dielectric-dependent PBE0, 6 runs (104 atoms): 229 to 577 s each on 16 vCPUs (AMD EPYC, Intel Xeon).", "melt and quench of the insulator on the channel with PET-MAD, 10 runs (221 atoms): 618 to 1,160 s each on 16 vCPUs (AMD EPYC, Intel Xeon).", "r²SCAN relaxation of the stack in our DFT code, 10 runs (221 atoms): 90 to 298 s each on 16 vCPUs (AMD EPYC, Intel Xeon)."]}